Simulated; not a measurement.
{"formula": "V6PdPt", "space_group": "Pm-3", "property": "plasma frequency and Fermi velocity", "method": {"name": "r²SCAN", "program": "The DFT code and BoltzTraP2 26.3.1", "known_error": "In our tests on 28 metals, its plasma frequencies missed the measured ones by 13% in the median and were mostly too high, most of all in the magnets Fe and FeSn, at 1.7 and 2.6 times the measured."}, "notes": ["BoltzTraP2 interpolated the bands from 1373 irreducible k-points. The sums over the Fermi surface are at 300 K, without spin–orbit coupling, averaged over magnetic domains. The plasma frequency is Drude's, unscreened. All electrons are taken to have one mean free path λ, which isn't calculated. Correlations that make electrons heavier are left out.", "These are the figures of the magnetic order that is given, and can change much with that order.", "The remaining notes are on the crystal's structure and ground state.", "r²SCAN can give a metal moments that are too large, or that the real one lacks, and can choose the wrong order."], "structure": {"cell": {"a": 4.796}, "sites": [["V", "6f", 0.2507, 0, 0.5], ["Pd", "1a", 0, 0, 0], ["Pt", "1b", 0.5, 0.5, 0.5]], "relaxed_in": "r²SCAN", "starting_structure": "a calculated one from the Open Quantum Materials Database"}, "values": {"plasma_frequency_eV": 2.51, "rms_fermi_velocity_1e5_m_per_s": 1.84, "resistivity_times_mean_free_path_1e-16_ohm_m2": 15.8}, "ground_state": {"method": "r²SCAN", "program": "dft", "energy_above_hull_meV_per_atom": 27, "magnetic_order": "antiferromagnetic"}, "notes_on_the_results": {"notes": ["On their own k-mesh, these sums have 0.98 states per eV and atom at the Fermi level."]}, "run_times": {"this_property": ["r²SCAN single point with band energies, 6 runs (8 atoms, 880 k-points, spin-polarised): from 49 s (bands at 185 k-points) to 65 s (bands at 320 k-points) on 16 vCPUs (AMD EPYC), summing to 5.7 min.", "BoltzTraP2, band interpolation and Boltzmann transport, 3 runs (8 atoms): from 9 s (14 bands, 500 irreducible k-points) to 18 s (16 bands, 1,373 irreducible k-points) on 4 vCPUs (AMD EPYC), summing to 37 s.", "Together these used 94 vCPU-minutes."]}}